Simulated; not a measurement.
{"formula": "Rb4HI2Cl", "space_group": "P2/m", "property": "spin–orbit splittings at the band edges", "method": {"name": "r²SCAN with spin–orbit coupling", "program": "dft", "known_error": "In our tests on 11 semiconductors with no atom heavier than tellurium, r²SCAN's split-off energies were typically 5% under the measured ones (in Carrier and Wei, arXiv:cond-mat/0403409), while its gaps are usually too narrow, and its spin splittings have had only one test against measurement (Sakano et al., arXiv:1205.3005)."}, "notes": ["The bands, and so the gap, were made self-consistent with spin–orbit coupling, with no atom moved.", "The crystal has an inversion, which with time reversal keeps every level twofold, so no band's spins are split.", "Coordinates of k are in the reciprocal axes of the conventional cell.", "The remaining notes are on the crystal's structure and ground state.", "The gap in r²SCAN+rVV10 is typically 20 to 30% too narrow, by our tests."], "structure": {"cell": {"a": 8.318, "b": 4.807, "c": 8.414, "beta": 109.16}, "sites": [["Rb", "2m", 0.2536, 0, 0.7866], ["Rb", "2n", 0.2303, 0.5, 0.2107], ["H", "1a", 0, 0, 0], ["I", "1f", 0, 0.5, 0.5], ["I", "1g", 0.5, 0, 0.5], ["Cl", "1e", 0.5, 0.5, 0]], "relaxed_in": "r²SCAN+rVV10", "starting_structure": "a calculated one from the Alexandria database"}, "values": {"r²SCAN_gap_without_the_coupling_eV": 4.05, "r²SCAN_gap_with_the_coupling_eV": 4.05, "valence_top_at": "zone-boundary point k = (0.5, 0.5, 0)", "conduction_bottom_at": "zone-boundary point k = (0.5, 0, 0)", "valence_spin_splitting_meV": 0, "valence_spin_splitting_coefficient_α_eV_Å": 0, "conduction_spin_splitting_meV": 0, "conduction_spin_splitting_coefficient_α_eV_Å": 0}, "ground_state": {"method": "r²SCAN+rVV10", "program": "dft", "energy_above_hull_meV_per_atom": 34, "magnetic_order": "none"}, "notes_on_the_results": {"notes": ["Without the coupling, neither edge is a threefold level that lies clear of the other bands, so no split-off energy is given."]}, "run_times": {"this_property": ["r²SCAN single point, 2 runs (8 atoms): 11 s (32 k-points) and 27 s (120 k-points) on 4 vCPUs (Intel Xeon).", "r²SCAN single point with band energies (8 atoms, 32 k-points, bands at 90 k-points): 6 s on 16 vCPUs (Intel Xeon).", "r²SCAN single point with band energies (8 atoms, 32 k-points, bands at 47 k-points): 26 s on 4 vCPUs (Intel Xeon).", "r²SCAN+SOC single point with band energies (8 atoms, 32 k-points, with a search for the band edges over many further k-points): 11 s on 16 vCPUs (Intel Xeon).", "Together these used 8.8 vCPU-minutes."]}}